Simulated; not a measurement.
{"formula": "In7AlAs8", "space_group": "F-43m", "property": "barrier to an ion's migration", "of": {"ion": "Al", "charge": 3, "mechanism": "vacancy", "path": "the easiest"}, "method": {"name": "r²SCAN+rVV10 in a supercell, on paths from nudged elastic bands in the learned potential PET-MAD", "program": "The DFT code, with UPET 0.3.1 and ASE 3.30 for the paths"}, "notes": ["The barrier is the least energy, above the lowest form of one isolated vacancy, at which the hops that were found join into an endless path. The energy to make the vacancy, its binding to other defects, and zero-point motion are left out.", "The supercell has 64 atoms and repeats every 12.1 Å, with the crystal's lattice held. The vacancy is made by removing Al³⁺, against a uniform background charge, so no polaron goes with it. A real vacancy may take a lower charge than that.", "The potential's own values and the size corrections come from structures that the learned potential PET-MAD relaxed and DFT didn't. The potential was trained on r²SCAN, and has no notion of charge.", "Each energy has its own size correction, for the strain between the defect and its periodic copies, which the potential finds in a cell of 256 atoms. By a sum over point charges, the charge's interaction with its copies makes the barrier too high by about 2.7 eV divided by the static permittivity, which wasn't calculated.", "The search follows a limited number of forms and hops, and can miss a lower path.", "Fixed settings of the search for hops, unless a run says otherwise: BFGS relaxes the defect's forms to 0.015 eV/Å or for 150 steps, whichever comes first. A band starts with 5 to 9 images between its ends, and has springs of 1 eV/Å² and the improved tangent. FIRE moves it to 0.3 eV/Å or for 25 steps, and then, with its top image climbing and looser limits for the others, to 0.04 eV/Å or for 80 steps. A band that passes a resting place is split there. A top image that hasn't settled is then moved on its own, by BFGS. A hop is given up if its ends relax to other places, if over 0.12 eV/Å is left on its top image, or if an atom jumps over 2.2 Å between images. In a larger cell BFGS relaxes each form and saddle to 0.01 eV/Å or for 110 steps, with a saddle kept from moving along its band. Any band still running 120 minutes into the search is stopped, and so is any relaxation at 180 minutes.", "Fixed settings of DFT's correction of a hop: it takes up to 10 quasi-Newton steps, which start from the potential's force constants and move no atom over 0.2 Å. They end once the next is predicted to change the energy by under 0.02 eV, or 0.06 after the last that is allowed, and that change is added. A saddle whose first forces reach 0.15 eV/Å (rms) is also tested by a step off it, if any step is left."], "caution": "Some of these results are doubtful; see the notes after them.", "structure": {"cell": {"a": 12.055}, "sites": [["In", "4a", 0, 0, 0], ["In", "24g", 0.0007, 0.25, 0.25], ["Al", "4b", 0.5, 0.5, 0.5], ["As", "16e", 0.3804, 0.3804, 0.3804], ["As", "16e", 0.875, 0.875, 0.875]], "relaxed_in": "r²SCAN+rVV10", "starting_structure": "an ordered model of a disordered alloy, made by putting other elements into a structure from the Materials Project or the Crystallography Open Database and relaxing it with the learned potential PET-OMat"}, "values": {"barrier_by_its_own_sites_alone_eV": 4.03, "path_crosses_the_crystal": "in all three directions", "hops_calculated_in_DFT": [{"between": "two Al sites", "length_Å": 8.52, "direction": "along ⟨110⟩", "saddle_above_the_lowest_form_eV": 4.03}], "neighbours_of_the_moving_ion": {"at_the_limiting_saddle": "3 As at 2.44 to 2.49 Å and 3 In at 2.96 Å", "nearest_other_atom_there": "As at 3.50 Å", "nearest_As_there_had_they_not_moved": "2.51 to 2.67 Å", "nearest_As_when_it_is_on_its_lattice_site": "4 at 2.50 Å"}, "size_correction_in_the_barrier_eV": -0.02, "by_the_learned_potential_alone": {"barrier_by_its_own_sites_alone_eV": 4.04, "energies_along_the_limiting_hop_without_size_correction_eV": [0.0, 1.35, 3.2, 4.04, 3.79, 3.44, 3.81, 4.06, 3.16, 1.35, 0.0], "limiting_hop_bows_by_Å": 2.9}}, "ground_state": {"method": "r²SCAN+rVV10", "program": "dft", "energy_above_hull_meV_per_atom": 8, "magnetic_order": "none"}, "notes_on_the_results": {"notes": ["Only hops between Al's own sites were tried, and the limiting one is 8.52 Å long, while In has like sites 4.26 Å from them. A path by way of those is probably lower, so this needn't be Al's real barrier. In three zinc-blende alloys, an ion's barrier by such long hops was 1.7 to 2.3 times that by short ones, at a composition where it had most of the sites.", "As the potential relaxes it, the path of the 4.03 eV hop bows 2.9 Å, so there may be other ways between its ends, which weren't followed.", "In the potential, and before any correction for the cell's size, the limiting hop has a resting place on the way, 0.62 eV below the saddle.", "On the potential's vacancy and saddle, r²SCAN+rVV10 found forces of 0.09 eV/Å (rms). Relaxing them in r²SCAN+rVV10 moved atoms by up to 0.10 Å. That took 1 step for the vacancy and 1 step for the saddle.", "The potential's own barrier is rough, as any over 3 eV is, since a potential learns few cells that are so squeezed.", "In the supercell the potential has 4.06 eV for the saddle that limits its own easiest path, and on the same structures, with no atom moved, a second potential, PET-OMat, has 3.31 eV.", "The remaining notes are on the crystal's structure and ground state.", "In r²SCAN+rVV10, a gap as narrow as this crystal's is often half the real one, or less."]}, "run_times": {"this_property": ["The learned potential PET-MAD, relaxations and nudged elastic bands for a vacancy's hops (63 atoms, at least 1 path, minima and saddles relaxed again with 255 atoms): 6.7 min on 16 vCPUs (AMD EPYC).", "The learned potential PET-MAD, finite-difference Hessian to precondition DFT's steps, 2 runs (63 atoms): 67 to 68 s each on 4 vCPUs (AMD EPYC).", "r²SCAN+rVV10 single point, 2 runs (63 atoms, 4 k-points, charged cell): 40 s each on 4 vCPUs (AMD EPYC).", "r²SCAN+rVV10 single point, 2 runs (63 atoms, 4 k-points, charged cell): 18 to 26 s each on 16 vCPUs (AMD EPYC).", "Together these used 2.2 vCPU-hours."]}}